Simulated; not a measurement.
{"formula": "FrCuCl6", "space_group": "P-1", "property": "Bader charges", "method": {"name": "r²SCAN+rVV10, with Bader's analysis of the density", "program": "our DFT code", "known_error": "In our tests on over 100 crystals, our DFT code's and VASP's mean charges of an element differed by 0.01 e in the median, and by about 0.3 e at most, in perchlorates, where our DFT code's match a calculation with all the electrons."}, "notes": ["Sites are numbered by element in the order of the structure's list, and are given only where an element's atoms differ by 0.05 e or more.", "A Bader charge is not an oxidation state: in a salt it's usually smaller, and in an alloy it also counts how the atoms share the space.", "Our own script averages the atoms' charges, and gives any maximum of the density on a bond between two like atoms of a non-metal or metalloid to those atoms.", "The values leave out spin–orbit coupling.", "The remaining notes are on the crystal's structure and ground state.", "Nearly all the compounds of Fr from which the hull is built are copies of like elements' compounds, so a missing competing phase is likelier than usual.", "r²SCAN binds monovalent Cu in halides too weakly against divalent Cu and the metal, by 0.3 to 0.5 eV for each Cu atom in our tests against measurement. So it makes the real CuCl, CuBr and CuI unstable, and halides with less Cu too stable.", "r²SCAN+rVV10 puts Cu's and Ag's filled d levels too high, so such a compound's gap is typically 1 to 2 eV too narrow, and can close."], "values": {"mean_charges_e": {"Fr": 0.9, "Cu": 1.0, "Cl": -0.32}, "charges_of_unlike_sites_e": {"Cl1": -0.07, "Cl2": -0.41, "Cl3": -0.46}, "mean_basin_volumes_Å3": {"Fr": 40.0, "Cu": 11.8, "Cl": 30.4}}, "structure": {"cell": {"a": 5.955, "b": 6.958, "c": 6.6, "alpha": 75.85, "beta": 98.19, "gamma": 68.29}, "sites": [["Fr", "1a", 0, 0, 0], ["Cu", "1f", 0.5, 0, 0.5], ["Cl", "2i", 0.181, 0.4273, 0.0974], ["Cl", "2i", 0.3199, 0.7901, 0.616], ["Cl", "2i", 0.3579, 0.1971, 0.6997]], "relaxed_in": "r²SCAN+rVV10", "starting_structure": "a guess, made by putting other elements into another crystal's structure, with its cell estimated from like compounds, by learned potentials and a fit to DFT's volumes"}, "ground_state": {"method": "r²SCAN+rVV10", "program": "our DFT code", "energy_above_hull_meV_per_atom": 57, "magnetic_order": "none"}, "run_times": {"this_property": ["Our DFT code, r²SCAN+rVV10 single point with Bader charges (8 atoms, 180 k-points): 23 s on 16 vCPUs (Intel Xeon)."]}}